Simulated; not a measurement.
{"formula": "TiTaC", "space_group": "P3m1", "property": "Bader charges", "method": {"name": "r²SCAN, with Bader's analysis of the density", "program": "our DFT code", "known_error": "In our tests on over 100 crystals, our DFT code's and VASP's mean charges of an element differed by 0.01 e in the median, and by about 0.3 e at most, in perchlorates, where our DFT code's match a calculation with all the electrons."}, "notes": ["A Bader charge is not an oxidation state: in a salt it's usually smaller, and in an alloy it also counts how the atoms share the space.", "Our own script averages the atoms' charges, and gives any maximum of the density on a bond between two like atoms of a non-metal or metalloid to those atoms.", "Electrons between the atoms, as in an electride, count as an atom's unless the density has a maximum there.", "The values leave out spin–orbit coupling."], "caution": "The crystal's structure or ground state is in some doubt; see the notes after the results.", "structure": {"cell": {"a": 3.074, "c": 4.918}, "sites": [["Ti", "1a", 0, 0, 0], ["Ta", "1b", "1/3", "2/3", 0.4974], ["C", "1c", "2/3", "1/3", 0.2412]], "relaxed_in": "r²SCAN", "starting_structure": "a calculated one from the Alexandria database"}, "values": {"mean_charges_e": {"Ti": 1.38, "Ta": 0.62, "C": -2.0}, "mean_basin_volumes_Å3": {"Ti": 10.4, "Ta": 17.9, "C": 12.0}}, "ground_state": {"method": "r²SCAN", "program": "our DFT code", "energy_above_hull_meV_per_atom": 51, "magnetic_order": "ferromagnetic", "kind_of_order_is_decided_in_this_method": false}, "notes_on_the_results": {"notes": ["The remaining notes are on the crystal's structure and ground state.", "The magnetic order is undecided, since a rougher run with opposed spins, which are slight within the atomic spheres, ended near or below parallel spins and wasn't followed up. DFT often gives a metal weak moments that the real one lacks, so this one's may not be real."]}, "run_times": {"this_property": ["Our DFT code, r²SCAN single point with Bader charges (3 atoms, 6,561 k-points, spin-polarised): 58 s on 4 vCPUs (AMD EPYC)."]}}